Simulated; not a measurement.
{"formula": "MgTi2O5", "space_group": "Cmc2_1", "property": "Seebeck coefficient against doping and temperature", "of": {"carriers": "electrons"}, "method": {"name": "Boltzmann equation at a constant relaxation time, on r²SCAN's bands with spin–orbit coupling", "program": "The DFT code and BoltzTraP2 26.3.1", "known_error": "In our only tests with gaps over 1 eV in r²SCAN, on three oxides and TiCoSb, whose gaps reach 2.2 eV, it fell short of all 14 measured coefficients, typically by a third. Our checks add no k-points between the lines that a note describes, so a value can occasionally be off by several times what they show, above all where many bands cross near an edge, as in a supercell."}, "notes": ["Each mass is that of one parabolic band with as many electrons and the same conductivity or Seebeck coefficient.", "While one sign of carrier conducts, the coefficient depends on how the relaxation time changes with energy, and not on its length. The second set of values has scattering in proportion to the density of states, which in doped crystals missed measurements by more, nearly always falling short, and sometimes had the wrong sign.", "Doping only moves the Fermi level in the static crystal's bands, which is crude at 10²¹ per cm³. Phonon drag and polarons are left out, and whether the crystal can be so doped or so heated isn't calculated.", "The remaining notes are on the crystal's structure and ground state.", "In a wide-gap oxide of Ti, V, Nb, Ta, Mo or W, the gap in r²SCAN is typically 0 to 15% below the measured edge of absorption, by our tests."], "caution": "Some of these results are doubtful; see the notes after them.", "structure": {"cell": {"a": 3.742, "b": 9.848, "c": 9.85}, "sites": [["Mg", "4a", 0, 0.1438, 0], ["Ti", "4a", 0, 0.1348, 0.3787], ["Ti", "4a", 0, 0.1852, 0.6824], ["O", "4a", 0, 0.043, 0.8141], ["O", "4a", 0, 0.0482, 0.5527], ["O", "4a", 0, 0.2539, 0.1974], ["O", "4a", 0, 0.2935, 0.5129], ["O", "4a", 0, 0.3186, 0.8549]], "relaxed_in": "r²SCAN", "starting_structure": "a calculated one from the Materials Project"}, "values": {"net_doping_per_cm3": [1e+18, 1e+19, 1e+20, 1e+21], "seebeck_coefficient_microvolt_per_K": {"300 K": [-672, -473, -277, -96], "600 K": [-744, -546, -348, -156], "900 K": [-786, -588, -389, -195]}, "seebeck_coefficient_with_scattering_by_density_of_states_microvolt_per_K": {"300 K": [-639, -441, -249, -80], "600 K": [-710, -512, -314, -118], "900 K": [-745, -546, -348, -149]}, "seebeck_coefficient_by_axis_microvolt_per_K": {"a": {"300 K": [-672, -474, -277, -94], "600 K": [-740, -541, -343, -150], "900 K": [-778, -580, -381, -186]}, "b": {"300 K": [null, null, null, null], "600 K": [null, null, null, null], "900 K": [-928, -729, -531, -328]}, "c": {"300 K": [-674, -476, -280, null], "600 K": [-749, -551, -353, -163], "900 K": [-793, -595, -397, -203]}}, "conductivity_over_relaxation_time_1e18_per_ohm_m_s": {"300 K": [0.012, 0.12, 1.2, 12], "600 K": [0.011, 0.11, 1.1, 10], "900 K": [0.0091, 0.091, 0.9, 8.3]}, "conductivity_over_relaxation_time_by_axis_1e18_per_ohm_m_s": {"a": {"300 K": [0.028, 0.28, 2.8, 26], "600 K": [0.024, 0.24, 2.4, 22], "900 K": [0.019, 0.19, 1.9, 17]}, "b": {"300 K": [null, null, null, null], "600 K": [null, null, null, null], "900 K": [0.00072, 0.0072, 0.073, 0.84]}, "c": {"300 K": [0.0092, 0.092, 0.91, 8.7], "600 K": [0.0084, 0.084, 0.83, 7.9], "900 K": [0.0071, 0.071, 0.7, 6.6]}}, "fermi_level_above_the_conduction_band_bottom_eV": {"300 K": [-0.14, -0.08, -0.02, 0.08], "600 K": [-0.33, -0.21, -0.09, 0.05], "900 K": [-0.55, -0.37, -0.19, 0.01]}, "conductivity_mass_in_electron_masses": {"300 K": [2.3, 2.3, 2.3, 2.4], "600 K": [2.5, 2.5, 2.6, 2.8], "900 K": [3.1, 3.1, 3.1, 3.4]}, "seebeck_mass_in_electron_masses": {"300 K": [4.0, 4.0, 3.9, 3.4], "600 K": [3.5, 3.5, 3.5, 3.2], "900 K": [3.2, 3.2, 3.2, 3.1]}, "highest_power_factor_over_relaxation_time_1e10_W_per_m_K2_s": {"300 K": 13, "600 K": 25, "900 K": 31}, "doping_at_that_power_factor_per_cm3": {"300 K": 4e+20, "600 K": 8e+20, "900 K": 1e+21}, "seebeck_coefficient_at_that_power_factor_microvolt_per_K": {"300 K": -162, "600 K": -172, "900 K": -195}, "gap_of_these_bands_eV": 3.25}, "ground_state": {"method": "r²SCAN", "program": "dft", "energy_above_hull_meV_per_atom": 23, "magnetic_order": "none"}, "notes_on_the_results": {"notes": ["The bands have a gap of 3.25 eV, against a gap of 3.25 eV without spin–orbit coupling.", "Within 0.3 eV of their bottom, the conduction bands have minima at Γ (one valley), at the zone-boundary point k = (0, 0, 0.5) (one valley, in one spin–orbit branch, 0.13 eV higher) and at the zone-boundary point k = (0.5, 0.5, 0) (2 valleys, 0.19 eV higher). Here k is in the reciprocal axes of the conventional cell. Valleys with a barrier of under 15 meV between them count as one. Where the coupling parts the spins, a valley that is named for a point may lie beside it. Where two bands cross, the interpolation can make the crossing look like a valley.", "The sums count the calculated bands' states within 1.2 eV of the band edges, with BoltzTraP2's limit on the Fermi function's argument (fd._FD_XMAX) set to 60. For the second set, our script finds the mean squared velocity at each energy in bins of 0.005 meV, on up to eight randomly shifted k-meshes.", "BoltzTraP2 interpolated the bands from 497 k-points that symmetry leaves distinct, and misses further points near the edges by about 1 meV. The crystal's lattice planes lie up to 9.9 Å apart, so each k-point near a band edge was put on a line of 12 across the zone, at right angles to those planes. As a check, the sums were repeated with lines of half as many, and with a Fourier series that is smoother from one line to the next, each time with other random shifts. That changes the given tables of Seebeck coefficients and conductivities by 5% or less, with a coefficient's size taken as at least 86 μV/K and at most 500. Any that it changes by over 5%, or doesn't give, is null, as is an axis's coefficient wherever its conductivity is. So is any mass or power factor that rests on one, or itself changes by over 10%, or whose best doping isn't settled.", "The values without an axis are for grains of all orientations side by side. It can conduct under 5% as well along b as it does at best, so the coefficient there is of little use.", "The highest power factor is sought among the dopings of 10¹⁷ to 10²¹ per cm³ that give the coefficient the carriers' own sign, and leave the Fermi level within 0.5 eV of the gap. At 900 K it is still rising at one of those limits.", "The remaining notes are on the crystal's structure and ground state.", "The crystal lies 23 meV per atom above another structure of this formula, one from the Materials Project in space group Cmcm."]}, "run_times": {"this_property": ["r²SCAN+SOC single point with band energies, 2 runs (16 atoms, 48 k-points): 22 s (bands at 56 k-points) and 49 s (bands at 158 k-points) on 16 vCPUs (AMD EPYC).", "r²SCAN+SOC single point with band energies, 2 runs (16 atoms, 48 k-points): 79 s (bands at 163 k-points) and 88 s (bands at 162 k-points) on 16 vCPUs (Intel Xeon).", "BoltzTraP2, band interpolation and Boltzmann transport, 3 runs (16 atoms, 38 bands): from 36 s (256 irreducible k-points) to 50 s (497 irreducible k-points) on 4 vCPUs (AMD EPYC), summing to 2.2 min.", "BoltzTraP2, band interpolation and search for valleys (16 atoms, 38 bands, 178 irreducible k-points): 3 s on 4 vCPUs (AMD EPYC).", "Together these used 73 vCPU-minutes."]}}